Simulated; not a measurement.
{"series": "Rh adatoms on Rh(111), under strain", "what_changes": "the biaxial strain", "about": "These values are gathered from the members' own records, and the series may have further members that aren't given here. A pair of members is compared in the methods that have both. The methods disagree on it if two put it in opposite orders, each by more than any stated margin, and it's otherwise too close to tell if one is within that margin. Signs are counted likewise. A percentage is null where the mean size is within the margin. Agreement between methods doesn't show that they're right.", "quantities": [{"quantity": "barrier for hopping, in the easiest direction, in eV", "methods_and_checks": [{"for": ["3% of biaxial compression", "1.5% of biaxial compression", "1.5% of biaxial tension", "3% of biaxial tension"], "about": "Plane-wave PAW in the DFT code. Sites and paths were searched on a learned potential that was corrected to each member's first method, and were converged in every semilocal one, while any hybrid's values are single points. A barrier for hopping is the highest saddle on the lowest route that was found from the adatom's lowest site to a copy of it, less that site's energy. On flat faces, mostly of metals, r²SCAN+rVV10's barriers have a median error of 26% against 87 measurements, which misses our mark of 20%. No strained, capped, alloyed or partly covered metal was among them."}, {"for": ["no strain"], "about": "Plane-wave PAW in the DFT code. Sites and paths were searched on a learned potential that was corrected to each member's first method, and were converged in every semilocal one, while any hybrid's values are single points. A barrier for hopping is the highest saddle on the lowest route that was found from the adatom's lowest site to a copy of it, less that site's energy. On flat faces, mostly of metals, r²SCAN+rVV10's barriers have a median error of 26% against 87 measurements, which misses our mark of 20%."}], "members": [{"member": "3% of biaxial compression", "note": "Its own record lists a doubt.", "PBEsol": 0.16, "r²SCAN+rVV10": 0.131, "RPBE": 0.144}, {"member": "1.5% of biaxial compression", "note": "Its own record lists a doubt.", "PBEsol": 0.156, "r²SCAN+rVV10": 0.112, "RPBE": 0.14}, {"member": "no strain", "note": "Its own record lists a doubt.", "PBEsol": 0.144, "r²SCAN+rVV10": 0.134, "RPBE": 0.126}, {"member": "1.5% of biaxial tension", "note": "Its own record lists a doubt.", "PBEsol": 0.196, "r²SCAN+rVV10": 0.181, "RPBE": 0.159}, {"member": "3% of biaxial tension", "note": "Its own record lists a doubt.", "PBEsol": 0.342, "r²SCAN+rVV10": 0.228, "RPBE": 0.271}], "agreement": {"margin": 0.02, "all methods": {"on_each_member's_sign": {"agree": 5, "disagree": 0}, "on_each_pair's_order": {"agree": 5, "disagree": 0, "too_close_to_tell": 5}}, "r²SCAN+rVV10 against PBEsol": {"on_each_member's_sign": {"agree": 5, "disagree": 0}, "on_each_pair's_order": {"agree": 7, "disagree": 0, "too_close_to_tell": 3}, "mean_difference": -0.0424, "mean_absolute_difference_as_percent_of_the_mean_size": 21.2, "mean_absolute_difference_in_changes_between_members_as_percent_of_their_mean_size": 54.4}, "RPBE against PBEsol": {"on_each_member's_sign": {"agree": 5, "disagree": 0}, "on_each_pair's_order": {"agree": 5, "disagree": 0, "too_close_to_tell": 5}, "mean_difference": -0.0316, "mean_absolute_difference_as_percent_of_the_mean_size": 15.8, "mean_absolute_difference_in_changes_between_members_as_percent_of_their_mean_size": 30.0}}}, {"quantity": "adsorption energy, in eV", "methods_and_checks": ["Plane-wave PAW in the DFT code. Sites and paths were searched on a learned potential that was corrected to each member's first method, and were converged in every semilocal one, while any hybrid's values are single points. An adsorption energy is from the clean slab and the free atom, and is negative where the atom binds. Against 26 measured adsorption energies of metal atoms, nearly all on metals, r²SCAN+rVV10's median error is 26% (0.53 eV; always guessing the measured median gives 15%), and it binds too strongly in 21. That misses our mark of 10%."], "members": [{"member": "3% of biaxial compression", "note": "Its own record lists a doubt.", "PBEsol": -4.939, "r²SCAN+rVV10": -4.167, "RPBE": -3.666}, {"member": "1.5% of biaxial compression", "note": "Its own record lists a doubt.", "PBEsol": -4.95, "r²SCAN+rVV10": -4.139, "RPBE": -3.655}, {"member": "no strain", "note": "Its own record lists a doubt.", "PBEsol": -4.954, "r²SCAN+rVV10": -4.167, "RPBE": -3.642}, {"member": "1.5% of biaxial tension", "note": "Its own record lists a doubt.", "PBEsol": -5.035, "r²SCAN+rVV10": -4.241, "RPBE": -3.694}, {"member": "3% of biaxial tension", "note": "Its own record lists a doubt.", "PBEsol": -5.232, "r²SCAN+rVV10": -4.331, "RPBE": -3.84}], "agreement": {"margin": 0.02, "all methods": {"on_each_member's_sign": {"agree": 5, "disagree": 0}, "on_each_pair's_order": {"agree": 7, "disagree": 0, "too_close_to_tell": 3}}, "r²SCAN+rVV10 against PBEsol": {"on_each_member's_sign": {"agree": 5, "disagree": 0}, "on_each_pair's_order": {"agree": 7, "disagree": 0, "too_close_to_tell": 3}, "mean_difference": 0.813, "mean_absolute_difference_as_percent_of_the_mean_size": 16.2, "mean_absolute_difference_in_changes_between_members_as_percent_of_their_mean_size": 42.0}, "RPBE against PBEsol": {"on_each_member's_sign": {"agree": 5, "disagree": 0}, "on_each_pair's_order": {"agree": 7, "disagree": 0, "too_close_to_tell": 3}, "mean_difference": 1.32, "mean_absolute_difference_as_percent_of_the_mean_size": 26.3, "mean_absolute_difference_in_changes_between_members_as_percent_of_their_mean_size": 42.3}}}]}